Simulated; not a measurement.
{"formula": "K4Zr5O12", "space_group": "P-3m1", "property": "lattice thermal conductivity", "of": {"temperature_K": 300}, "method": {"name": "harmonic phonons by finite displacements in r²SCAN", "program": "Our DFT code for the forces and phonopy 4.13 for the interpolation, with our own scripts for the force constants and sums", "known_error": "In our tests of r²SCAN, 11 of 136 crystals with a measured structure had an imaginary mode, and in 7 crystals whose lowest mode was at 20i to 73i cm⁻¹, VASP's lay within 9 cm⁻¹ of it."}, "notes": ["The remaining notes are on the crystal's structure and ground state.", "The gap in r²SCAN is typically 20 to 30% too narrow, by our tests."], "caution": "Some of these results are doubtful; see the notes after them.", "values": {"conductivity_W_per_m_K": null}, "structure": {"cell": {"a": 5.829, "c": 10.462}, "sites": [["K", "2c", 0, 0, 0.3213], ["K", "2d", "1/3", "2/3", 0.1127], ["Zr", "1a", 0, 0, 0], ["Zr", "2d", "1/3", "2/3", 0.4759], ["Zr", "2d", "1/3", "2/3", 0.7836], ["O", "6i", 0.165, 0.835, 0.8785], ["O", "6i", 0.4905, 0.5095, 0.6226]], "relaxed_in": "r²SCAN", "starting_structure": "a measured one from the Crystallography Open Database"}, "ground_state": {"method": "r²SCAN", "program": "our DFT code", "energy_above_hull_meV_per_atom": 0, "magnetic_order": "none"}, "notes_on_the_results": {"notes": ["No conductivity was calculated, since the Boltzmann equation needs every phonon to be real.", "There are imaginary modes at 1 of the 4 wavevectors that were calculated. The lowest calculated mode is 39i cm⁻¹ at Γ. It has 100% of its kinetic energy on O, and moves the atoms mostly perpendicular to c. O moves furthest. So the crystal would distort at 0 K, unless zero-point motion prevents it. Heat can make such a structure stable, which harmonic phonons can't show."]}, "run_times": {"this_property": ["Our DFT code, r²SCAN single point (21 atoms, 4×4×4 k-mesh): 14 s on 4 vCPUs (AMD EPYC).", "Our DFT code, r²SCAN single point, 67 runs: from 10 s (21 atoms, 4×4×4 k-mesh) to 31 s (42 atoms, 32 k-points) on 16 vCPUs (AMD EPYC), summing to 23 min.", "Our DFT code, r²SCAN DFPT permittivity and Born charges with their ground state (21 atoms, 36 k-points, further k-points of its own for the field's response): 19 s on 16 vCPUs (AMD EPYC).", "phonopy, phonon spectrum and thermal properties from given force constants (21 atoms): 19 s on 4 vCPUs (Intel Xeon).", "phonopy, phonon density of states from given force constants (21 atoms): 5 s on 4 vCPUs (Intel Xeon).", "Together these used 6.3 vCPU-hours."]}}